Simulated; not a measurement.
{"formula": "Ni8As2P", "space_group": "Immm", "property": "optical response and colour of a metal", "method": {"name": "r²SCAN", "program": "dft", "known_error": "In our tests on 21 metals, its reflectance near 633 nm missed the measured one by 4 percentage points in the median, but by 19 to 28 in copper, TiN and AuAl₂, and in an earlier test by 38 in VN."}, "notes": ["The spectrum is that of independent particles, without local fields or spin–orbit coupling. The free electrons' damping isn't calculated, but taken as 0.1 eV. The transitions between bands are smeared by 0.1 eV, and their lifetimes, which would smooth peaks and dips, are left out.", "A reflectance is a flat surface's at normal incidence, and the colour is that of its mirror reflection in daylight. They and ε are means over polarisations. The film is free-standing and has that mean ε, and the sunlight is AM1.5G. The sphere is far smaller than the wavelength, and a value for a range is a mean over photon energy.", "The lowest plasmon is taken as the first energy at which ε₁ rises through zero with an ε₂ under 2, or under 5 if that zero is sharp. The strongest peak of energy loss can lie far higher. Over 8 eV ε₁ often grazes zero, so the plasmon can be many eV wide, and another zero could have counted. Its energy hasn't been tested against measurement."], "structure": {"cell": {"a": 3.607, "b": 6.63, "c": 10.509}, "sites": [["Ni", "4g", 0, 0.308, 0], ["Ni", "4i", 0, 0, 0.128], ["Ni", "8l", 0, 0.239, 0.3372], ["As", "4j", 0.5, 0, 0.3174], ["P", "2b", 0, 0.5, 0.5]], "relaxed_in": "r²SCAN", "starting_structure": "a calculated one from the Alexandria database"}, "values": {"unscreened_plasma_energy_of_free_electrons_eV": 2.91, "least_unscreened_plasma_energy_over_polarisations_eV": 2.44, "polarisation_of_plasmon_and_onset": "along a", "lowest_plasmon_eV": 19.55, "interband_onset_eV": null, "reflectance_percent": {"450 nm": 46, "550 nm": 54, "633 nm": 58, "650 nm": 59}, "permittivity_at_633_nm": {"ε1": -4.8, "ε2": 19}, "interband_ε2": {"0.5 eV": 82, "0.75 eV": 56, "1 eV": 49, "1.25 eV": 37, "1.5 eV": 29, "2 eV": 18, "3 eV": 11, "5 eV": 6.2}, "plasmonic_quality_−ε1/ε2_at_633_nm": 0.25, "colour_CIELAB": {"L*": 79, "a*": 0, "b*": 8, "C*": 8}, "sunlight_absorbed_by_an_opaque_piece_percent": 40, "daylight_through_a_10_nm_film_percent": 28, "width_of_hyperbolic_range_eV": 0.0, "absorption_of_a_small_sphere_in_water_um2_per_um3": {"400 to 700 nm": 19, "700 to 1350 nm": 4.5}, "mean_interband_ε2_from_800_to_2500_nm": 48}, "ground_state": {"method": "r²SCAN", "program": "dft", "energy_above_hull_meV_per_atom": 89, "magnetic_order": "none"}, "notes_on_the_results": {"notes": ["The free electrons' plasma energy is 2.91 eV (3.1 along a, 3.1 along b and 2.4 along c). The plasmon is given for light polarised along a, where the crystal conducts best. That polarisation's ε₁ first rises through zero at 0.89 eV, but with an ε₂ of 39 that is too damped to count as a plasmon. The lowest zero that is sharp, or has little loss, is the plasmon at 19.55 eV.", "Up to 8 eV, the mean ε₂ of the transitions between bands has a local peak of 8.3 at 6.2 eV. For light polarised along a, the ε₂ of the transitions between bands is already over 1 at 0.3 eV, the lowest energy that is looked at, so no onset is given. A clear window, in which it stays under 1 just above the plasmon, is looked for only where the plasmon lies under 5 eV.", "At 633 nm, depending on the polarisation, it reflects 58% along a, 56% along b and 60% along c, a contrast of 3 points by the unrounded values.", "Between 0.5 and 5 eV, a small sphere of it in water absorbs with its most prominent peak at 4.92 eV, where its cross-section for each volume is 62 μm² per μm³ and ε is −1.0 + 7.0i for the polarisation that absorbs most. The sphere's plasmon needs ε₁ near −3.5 and a small ε₂.", "From 6.30 eV to 7.32 eV, ε₁ is negative for one polarisation and positive for another, and that is the widest of several such stretches. But to count as hyperbolic it has to be larger in size than ε₂ in both, and no such range is 0.05 eV wide. Within that stretch it comes nearest at 7.06 eV, where ε is 0.21 + 6.0i along a, 0.86 + 5.6i along b and −0.91 + 5.9i along c.", "The remaining notes are on the crystal's structure and ground state.", "Another structure of this formula, one from Alexandria in space group C2/m, lies 55 meV per atom below the crystal."]}, "run_times": {"this_property": ["r²SCAN single point with independent-particle optics (11 atoms, 540 k-points, 270-point k-mesh for the optics, 173 bands, k·p interpolation between the k-points): 3.1 min on 4 vCPUs (Intel Xeon)."]}}